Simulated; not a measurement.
{"formula": "CeOs4Sb12", "space_group": "Im-3", "property": "magnetocrystalline anisotropy and orbital moments", "method": {"name": "r²SCAN with spin–orbit coupling, by second variation with a local stand-in for r²SCAN's exchange–correlation kernel in the spins' response", "program": "dft", "known_error": "Our tests hardly cover such a crystal, and so don't give its error."}, "notes": ["None of the figures below is given as a value, since its Ce has a 4f moment, which semilocal functionals spread into a band, so that in our tests on CeRh₃B₂ and CePd₂Al₃, of three such metals, PBE's easy direction was wrong.", "The finest k-mesh has 125 points, with 221 empty bands and a smearing of 0.1 eV.", "The remaining notes are on the crystal's structure and ground state.", "r²SCAN leaves the 4f electron of trivalent Ce at the Fermi level, which can make an insulator a metal. A partly filled 4f shell has several states in r²SCAN, and a calculation can end in one that is up to 0.1 eV per atom above the lowest.", "r²SCAN can give a metal moments that are too large, or that the real one lacks, and can choose the wrong order."], "caution": "The crystal's structure or ground state is in some doubt; see the notes after the results.", "structure": {"cell": {"a": 9.356}, "sites": [["Ce", "2a", 0, 0, 0], ["Os", "8c", 0.25, 0.25, 0.25], ["Sb", "24g", 0, 0.1565, 0.3393]], "relaxed_in": "r²SCAN", "starting_structure": "a calculated one from the Materials Project"}, "values": {"anisotropy_constant_MJ_per_m3": null}, "ground_state": {"method": "r²SCAN", "program": "dft", "energy_above_hull_meV_per_atom": 0, "magnetic_order": "ferrimagnetic", "kind_of_order_is_decided_in_this_method": false}, "notes_on_the_results": {"notes": ["Spin–orbit coupling is added to the collinear state by second variation. In r²SCAN the spin moments within atomic spheres are Ce 0.99, Os −0.10 μB.", "Orbital moments within atomic spheres, in second variation, with the spins along a, and positive where parallel to the atom's spin: Ce −0.555; Os 0.032 μB.", "The remaining notes are on the crystal's structure and ground state.", "The magnetic order is undecided, since the states that were compared may fill their orbitals differently."]}, "run_times": {"this_property": ["r²SCAN single point with force-theorem magnetic anisotropy (17 atoms, 5×5×5 k-mesh, spin-polarised): 4.4 min on 16 vCPUs (AMD EPYC)."]}}